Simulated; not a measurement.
{"material": "amorphous SiO₂/largely crystalline HfO₂ with an oxide layer of 50% La and 50% Na, at 10.9×10¹⁴ cations/cm²", "family": "thinner and thicker dipole layers between amorphous silica and largely crystalline hafnia", "design": {"dopant": "Na", "codopant": "La", "share": 50, "cations": 12}, "added_cations_1e14_per_cm2": {"La": 5.44, "Na": 5.44}, "method": "Learned potentials made this structure. NEP89 quenched the two films, and PET-MAD relaxed them, and then, with every mass set to 25 u, melted the middle of the stack at 5000 K, held it at 3200 K for 4.5 ps, cooled it to 1400 K in 9 ps and then to 100 K, and relaxed it. r²SCAN at 500 eV (PAW, Γ point, dipole correction) then relaxed it for up to 12 steps, towards 0.12 eV/Å. Atoms tagged 0 stayed where the potentials put them, and those tagged 2 moved as one body. The undoped stacks' and crystalline oxides' values were calculated beforehand in the DFT code, with the same PAW files. A threshold shift is the vacuum step of a blank, which is the same stack with a layer of HfO₂, less this stack's. The blank's layer has as many cations as this one. What HSE06 adds to the blank is taken from a blank with eight. No cell was tested for whether bonds still join the silica to the hafnia.", "check_against_measurements": "At this dose the method failed its check. With La, Al and Y, mean shifts from the blank were 0.37 V off, where predicting no shift gives 0.29, though the three came out in the measured order. From the stack with no layer, which wasn't the check's zero, they were 0.20 V off. The measured values were interpolated or scaled from other doses, and the other elements and quantities are unchecked at this one. Measured with La alone, in other stacks: −55 mV for each 10¹⁴/cm² (Suarez-Segovia et al., IEEE Electron Device Letters), and −0.35 V from a cap of unknown dose (Sato et al., VLSI Symposium 2008). No measured shift was compared for Na.", "limits": "There is no silicon channel, gate metal or fixed charge, and the layer was put at the interface by hand. The potentials have no explicit long-range electrostatics. PET-MAD's energies favour large dipoles more than r²SCAN's do, so it probably exaggerates differences between layers. The slab's free faces can set its gap. The melt's height is fixed by an assumed volume for each oxide, which the added thickness mostly repeats.", "note": "This is one small glass. Its step scatters from glass to glass by 0.6 to 1.2 V, depending on the layer, so only the mean of many is a prediction. A state's shares are as the DFT code divides it among the atoms, and another division would give other shares.", "zero_of_the_shifts": "The blank only adds HfO₂ to HfO₂, which should shift nothing, yet its vacuum step lies 0.41 ± 0.05 V from that of the stack with no layer, for an unknown cause. So the zero of these shifts is unsure by about that much, and those from the blank were mostly more negative than the measured ones.", "threshold_shift_of_all_cells_V": {"mean": -1.613, "standard_error": 0.081, "cells": 126, "mean_from_the_stack_with_no_layer": -1.198}, "r2SCAN": {"vacuum_step_hafnia_less_silica_eV": -0.461, "slab_gap_eV": 3.887, "highest_filled_state_shares": {"Si": 0.01, "O": 0.94, "Hf": 0.02, "Na": 0.01, "La": 0.02}, "lowest_empty_state_shares": {"Si": 0.05, "O": 0.41, "Hf": 0.01, "Na": 0.09, "La": 0.44}, "threshold_shift_V": -1.044, "largest_force_left_eV_per_angstrom": 0.096, "dopants": {"La": {"effective_coordination_number": 5.2, "oxygen_bond_angstrom": 2.4, "share_of_its_oxygens_on_Si": 0.5, "share_of_its_oxygens_on_Hf": 0.68}, "Na": {"effective_coordination_number": 4.34, "oxygen_bond_angstrom": 2.379, "share_of_its_oxygens_on_Si": 0.77, "share_of_its_oxygens_on_Hf": 0.36}}, "Si_O_Si_bridges": 39, "oxygens_on_one_Si": 18, "O_O_bonds": 0}, "structure_from_the_learned_potentials": {"cell_angstrom": [10.5, 10.5, 30.0], "elements": "Si O Si O O O O O O Si O O Si O O O Si O O O Si O O O Si O O O O O Si O Si Si Si Si Si Si O O O O O Si Si O O O Si O O Si O Si Si O O Si O Si O O O O Si O O O O O Si O O Hf O O O O O O O O Hf Hf O Hf O O Hf O O O O O O O O O Hf Hf Hf Hf Hf Hf Hf O Hf O O O O O Hf Hf Hf Hf O O O Hf O O O Hf O O O Hf O O O O O Hf Hf O O O O Hf O Hf O O O O Na O O O O O O Na La La O Na La La O La Na Na Na La O O", "tags": "001010011000010001111111000001010000111000110110110101100110010001101110211221221112112121212112221212111221111211212211222211222212122112121221111111111111111111111111", "positions_angstrom": [[4.132, 8.754, 5.909], [2.688, 8.373, 5.207], [1.916, 2.246, 12.492], [7.721, 10.191, 6.27], [10.175, 8.313, 11.077], [3.812, 10.216, 6.517], [1.936, 1.716, 6.028], [7.016, 1.973, 10.242], [4.832, 8.523, 11.914], [5.612, 3.394, 6.621], [0.353, 2.418, 8.117], [10.269, 0.332, 6.624], [8.254, 7.881, 8.445], [9.538, 3.094, 10.248], [8.756, 3.938, 7.88], [3.432, 5.638, 8.327], [9.342, 2.672, 8.711], [2.057, 1.901, 10.849], [0.65, 6.376, 12.692], [5.747, 4.359, 10.728], [3.585, 8.751, 11.01], [4.466, 2.214, 10.206], [8.823, 1.46, 12.115], [1.463, 6.446, 10.097], [0.407, 1.832, 6.579], [3.043, 1.366, 8.297], [9.001, 9.326, 8.427], [4.945, 4.82, 6.198], [0.233, 7.231, 5.529], [2.084, 0.989, 13.478], [9.237, 6.753, 5.967], [2.163, 8.377, 11.755], [8.638, 3.799, 6.253], [2.546, 6.866, 8.952], [3.883, 5.871, 6.772], [1.753, 7.31, 6.055], [0.962, 7.321, 11.451], [5.956, 6.86, 15.777], [6.225, 0.954, 12.51], [9.83, 2.774, 5.752], [2.514, 5.866, 5.877], [5.71, 3.415, 8.225], [8.58, 4.085, 12.625], [3.892, 2.665, 17.722], [7.04, 8.724, 6.051], [0.326, 1.485, 17.863], [2.982, 3.445, 12.83], [8.46, 1.379, 8.233], [5.82, 3.05, 9.836], [0.423, 2.927, 12.568], [4.424, 7.41, 6.797], [8.537, 8.336, 11.211], [5.634, 8.903, 5.247], [3.48, 7.242, 17.411], [9.451, 2.971, 11.881], [9.16, 6.843, 7.59], [8.917, 5.226, 5.54], [3.22, 1.255, 9.905], [7.927, 7.454, 9.958], [3.354, 1.25, 6.729], [6.888, 8.104, 7.573], [7.916, 9.854, 11.113], [7.098, 3.296, 5.956], [4.581, 2.198, 6.217], [8.854, 0.055, 7.383], [3.452, 10.255, 10.403], [5.259, 5.774, 14.758], [1.863, 7.658, 7.674], [8.529, 10.444, 19.208], [3.665, 7.758, 9.698], [7.387, 0.912, 11.468], [8.114, 7.74, 5.304], [9.2, 1.56, 24.738], [6.934, 1.667, 18.965], [5.322, 5.078, 20.305], [6.391, 1.558, 24.788], [9.201, 5.062, 24.736], [4.66, 0.409, 15.516], [1.461, 3.309, 22.977], [3.956, 8.559, 24.739], [0.205, 6.566, 19.208], [2.864, 5.056, 21.209], [6.435, 10.228, 16.133], [10.495, 10.307, 24.365], [8.08, 3.256, 19.034], [1.471, 1.88, 19.512], [3.951, 1.565, 24.734], [7.718, 1.162, 17.053], [7.829, 1.56, 23.266], [8.026, 8.582, 21.059], [3.992, 6.808, 22.78], [0.143, 0.147, 15.577], [9.207, 8.561, 24.739], [5.836, 8.385, 15.295], [9.601, 7.976, 15.126], [3.948, 5.063, 24.74], [6.39, 5.058, 24.79], [3.986, 3.316, 22.78], [7.095, 8.786, 19.187], [5.245, 6.809, 24.365], [9.189, 7.339, 16.981], [2.58, 5.06, 23.264], [4.217, 3.469, 20.733], [9.225, 6.874, 20.606], [4.107, 6.649, 20.675], [6.711, 3.31, 22.976], [10.498, 6.809, 24.361], [0.081, 1.621, 20.983], [3.222, 1.206, 18.162], [5.402, 1.868, 20.334], [7.807, 8.947, 17.202], [9.237, 3.308, 22.782], [1.393, 8.318, 19.321], [9.497, 0.156, 17.221], [7.828, 5.06, 23.265], [9.742, 10.337, 20.807], [9.24, 10.308, 22.781], [1.142, 5.06, 24.787], [2.787, 8.332, 20.966], [9.216, 3.222, 20.654], [1.141, 1.558, 24.792], [6.398, 8.561, 24.791], [6.715, 10.308, 22.973], [5.241, 3.31, 24.363], [5.073, 6.88, 17.231], [5.887, 10.298, 18.469], [6.716, 6.811, 22.979], [5.248, 10.308, 24.364], [1.464, 10.31, 22.977], [3.991, 10.306, 22.782], [8.078, 6.998, 18.904], [9.241, 6.811, 22.779], [8.036, 1.54, 21.11], [2.584, 8.561, 23.265], [2.577, 1.56, 23.266], [2.837, 1.764, 21.079], [0.417, 3.667, 19.64], [1.467, 6.811, 22.971], [1.31, 10.304, 19.72], [10.491, 3.308, 24.365], [5.392, 8.139, 20.067], [7.833, 8.56, 23.266], [1.148, 8.558, 24.788], [8.452, 5.081, 21.141], [2.641, 6.361, 16.337], [8.164, 7.69, 12.615], [6.423, 9.067, 13.242], [0.046, 8.454, 20.87], [2.928, 8.769, 17.6], [5.477, 2.798, 17.832], [7.468, 6.35, 16.087], [7.79, 10.334, 14.705], [3.153, 3.172, 16.346], [6.376, 3.384, 12.774], [2.471, 0.355, 16.05], [3.255, 4.847, 14.651], [2.958, 6.653, 18.884], [5.846, 6.616, 10.827], [4.103, 10.324, 20.224], [9.236, 5.941, 14.032], [3.092, 3.498, 18.94], [9.694, 9.876, 13.769], [3.245, 4.232, 10.625], [6.74, 5.028, 18.454], [4.283, 0.372, 13.166], [1.188, 4.924, 17.905], [10.119, 5.622, 16.392], [10.443, 8.821, 17.817]]}, "structure_after_r2SCAN": {"cell_angstrom": [10.5, 10.5, 30.0], "elements": "Si O Si O O O O O O Si O O Si O O O Si O O O Si O O O Si O O O O O Si O Si Si Si Si Si Si O O O O O Si Si O O O Si O O Si O Si Si O O Si O Si O O O O Si O O O O O Si O O Hf O O O O O O O O Hf Hf O Hf O O Hf O O O O O O O O O Hf Hf Hf Hf Hf Hf Hf O Hf O O O O O Hf Hf Hf Hf O O O Hf O O O Hf O O O Hf O O O O O Hf Hf O O O O Hf O Hf O O O O Na O O O O O O Na La La O Na La La O La Na Na Na La O O", "tags": "001010011000010001111111000001010000111000110110110101100110010001101110211221221112112121212112221212111221111211212211222211222212122112121221111111111111111111111111", "positions_angstrom": [[4.132, 8.754, 5.909], [2.688, 8.373, 5.207], [1.897, 2.411, 12.394], [7.721, 10.191, 6.27], [10.145, 8.22, 11.205], [3.812, 10.216, 6.517], [1.936, 1.716, 6.028], [7.0, 1.942, 10.138], [4.799, 8.454, 11.906], [5.612, 3.394, 6.621], [0.353, 2.418, 8.117], [10.269, 0.332, 6.624], [8.254, 7.881, 8.445], [9.509, 3.153, 10.228], [8.756, 3.938, 7.88], [3.432, 5.638, 8.327], [9.342, 2.672, 8.711], [2.024, 1.975, 10.778], [0.851, 6.375, 12.776], [5.813, 4.342, 10.763], [3.596, 8.773, 10.963], [4.448, 2.28, 10.198], [8.708, 1.576, 12.067], [1.484, 6.449, 10.124], [0.407, 1.832, 6.579], [3.043, 1.366, 8.297], [9.001, 9.326, 8.427], [4.945, 4.82, 6.198], [0.233, 7.231, 5.529], [2.128, 1.148, 13.357], [9.237, 6.753, 5.967], [2.149, 8.454, 11.697], [8.638, 3.799, 6.253], [2.546, 6.866, 8.952], [3.883, 5.871, 6.772], [1.753, 7.31, 6.055], [1.01, 7.312, 11.496], [5.875, 7.302, 15.559], [6.117, 0.906, 12.337], [9.83, 2.774, 5.752], [2.514, 5.866, 5.877], [5.71, 3.415, 8.225], [8.541, 4.201, 12.597], [3.86, 3.227, 17.429], [7.04, 8.724, 6.051], [0.324, 2.07, 17.571], [2.877, 3.677, 12.687], [8.46, 1.379, 8.233], [5.83, 3.062, 9.831], [0.352, 2.941, 12.53], [4.424, 7.41, 6.797], [8.505, 8.313, 11.22], [5.634, 8.903, 5.247], [3.427, 7.732, 17.145], [9.384, 3.07, 11.858], [9.16, 6.843, 7.59], [8.917, 5.226, 5.54], [3.221, 1.302, 9.906], [7.938, 7.45, 9.946], [3.354, 1.25, 6.729], [6.888, 8.104, 7.573], [7.989, 9.873, 11.114], [7.098, 3.296, 5.956], [4.581, 2.198, 6.217], [8.854, 0.055, 7.383], [3.503, 10.32, 10.453], [5.167, 6.253, 14.517], [1.863, 7.658, 7.674], [8.527, 10.991, 18.923], [3.631, 7.834, 9.628], [7.348, 0.92, 11.385], [8.114, 7.74, 5.304], [9.21, 2.113, 24.455], [6.897, 2.227, 18.645], [5.303, 5.634, 20.024], [6.4, 2.11, 24.505], [9.21, 5.615, 24.452], [4.685, 0.94, 15.278], [1.47, 3.861, 22.693], [3.966, 9.111, 24.456], [0.116, 7.123, 18.838], [2.854, 5.612, 20.929], [6.445, 10.698, 15.857], [10.505, 10.86, 24.082], [8.075, 3.79, 18.73], [1.447, 2.414, 19.253], [3.961, 2.118, 24.451], [7.702, 1.684, 16.731], [7.838, 2.112, 22.982], [8.03, 9.138, 20.781], [4.002, 7.36, 22.496], [0.134, 0.598, 15.349], [9.216, 9.113, 24.455], [5.731, 8.849, 15.136], [9.618, 8.283, 14.889], [3.958, 5.615, 24.456], [6.4, 5.611, 24.506], [3.995, 3.868, 22.496], [7.082, 9.326, 18.925], [5.255, 7.362, 24.082], [9.18, 7.824, 16.8], [2.589, 5.613, 22.98], [4.206, 4.024, 20.454], [9.199, 7.403, 20.322], [4.089, 7.203, 20.393], [6.721, 3.862, 22.692], [10.507, 7.362, 24.077], [0.054, 2.149, 20.698], [3.226, 1.761, 17.9], [5.39, 2.441, 20.024], [7.803, 9.433, 16.952], [9.247, 3.86, 22.498], [1.357, 8.846, 19.037], [9.495, 0.722, 16.976], [7.837, 5.612, 22.981], [9.733, 10.861, 20.528], [9.25, 10.86, 22.498], [1.151, 5.612, 24.503], [2.772, 8.886, 20.678], [9.184, 3.755, 20.371], [1.15, 2.111, 24.509], [6.407, 9.113, 24.507], [6.724, 10.861, 22.69], [5.25, 3.862, 24.08], [5.005, 7.301, 17.013], [5.891, 10.843, 18.206], [6.726, 7.363, 22.695], [5.258, 10.86, 24.08], [1.474, 10.862, 22.693], [4.0, 10.858, 22.499], [8.017, 7.519, 18.662], [9.25, 7.363, 22.495], [8.018, 2.08, 20.829], [2.593, 9.113, 22.982], [2.586, 2.112, 22.982], [2.824, 2.315, 20.803], [0.406, 4.209, 19.404], [1.476, 7.364, 22.688], [1.281, 10.838, 19.412], [10.501, 3.86, 24.082], [5.375, 8.693, 19.799], [7.842, 9.112, 22.983], [1.157, 9.11, 24.505], [8.438, 5.618, 20.858], [2.566, 6.889, 16.058], [7.945, 7.614, 12.529], [6.446, 9.215, 13.102], [0.038, 8.971, 20.584], [2.938, 9.28, 17.33], [5.451, 3.354, 17.512], [7.398, 6.815, 15.876], [7.82, 10.662, 14.452], [3.079, 3.738, 16.08], [6.331, 3.232, 12.886], [2.475, 0.835, 15.834], [3.096, 5.407, 14.29], [2.889, 7.171, 18.617], [6.1, 6.508, 11.341], [4.086, 10.868, 19.922], [9.157, 6.111, 14.029], [3.083, 4.047, 18.666], [9.784, 10.183, 13.578], [3.344, 4.318, 10.531], [6.696, 5.565, 18.142], [4.214, 0.293, 13.067], [1.184, 5.403, 17.646], [9.993, 6.006, 16.232], [10.416, 9.363, 17.538]]}, "run_times": ["melt and quench of 2 cells with the learned potential PET-MAD, 64 runs (168 atoms): 3,001 to 10,819 s each on 4 vCPUs (AMD EPYC, Intel Xeon).", "r²SCAN relaxation, 126 runs (168 atoms): 140 to 1,086 s each on 16 vCPUs (AMD EPYC, Intel Xeon).", "HSE06 single point, 4 runs (168 atoms): 629 to 934 s each on 16 vCPUs (AMD EPYC, Intel Xeon)."]}